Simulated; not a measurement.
{"title": "H• breaking the Si–N back bond of (*N)₂SiF₂, from the Si side, on β-Si₃N₄(0001) with 6.0 F and 6.0 NH per nm² (after 1 HF)", "sort": "a radical's attack on a back bond", "process": "chemical etching, by neutral molecules or atoms in a vacuum, with no ions, light or solvent", "equation": "(*N)₂SiF₂ + H(g) → (*N)SiHF₂ + *N•", "notation": "A star marks an atom that is bound to the rest of the solid, a dot a dangling bond, and (g) one molecule or atom in the gas.", "surface": "β-Si₃N₄(0001) with 6.0 F and 6.0 NH per nm². The surface had already been through (*N)₂(*NH)SiF + HF(g) → (*N)₂SiF₂···*NH₂. Each earlier step gave the lowest such product that a search found, whatever its barrier. The reacting atom also has a dative bond to *NH₂, which the step's equation leaves out.", "molecules": ["H, hydrogen atom"], "series": [{"series": "A radical breaks one of a surface atom's bonds (the surface: β-Si₃N₄(0001) with 6.0 F and 6.0 NH per nm²; the site: 1; the bond: to *N (a back bond); the atom's end groups: F₂; the atom's bonds to the solid: 2; the atom that the radical attacks: the reacting one; the earlier steps: 1 × HF)", "what_changes": "the etchant", "here": "H"}, {"series": "A radical breaks one of a surface atom's bonds (the etchant: H; the surface: β-Si₃N₄(0001) with 6.0 F and 6.0 NH per nm²; the site: 1; the bond: to *N (a back bond); the atom's end groups: F₂; the atom's bonds to the solid: 2; the earlier steps: 1 × HF)", "what_changes": "the atom that the radical attacks", "here": "the reacting one"}, {"series": "A radical breaks one of a surface atom's bonds (the etchant: H; the atom's end groups: F₂; the atom's bonds to the solid: 2; the atom that the radical attacks: the reacting one; the earlier steps: 1 × HF; the kind of bond: one to the solid)", "what_changes": "the surface and its site", "here": "β-Si₃N₄(0001) with 6.0 F and 6.0 NH per nm²; site 1; (*N)₂SiF₂; bond to *N (a back bond)"}, {"series": "A radical breaks one of a surface atom's bonds (the etchant: H; the surface: β-Si₃N₄(0001) with 6.0 F and 6.0 NH per nm²; the site: 1; the atom's end groups at first: F; the atom that the radical attacks: the reacting one; the kind of bond: one to the solid; the earlier steps' gas: HF)", "what_changes": "the number of earlier steps on that atom", "here": "1, (*N)₂SiF₂, bond to *N (a back bond)"}], "method": {"slab": "The slab was cut from the bulk crystal, with five atomic planes. Its lowest layers are held at the bulk's places, and their cut bonds are capped with H. Its top was annealed with the learned potential PET-MAD-S 1.6, and r²SCAN+rVV10 then chose among several forms. For this record DFT relaxed all but the 60 held atoms of the slab's 143 (Si₄₅N₆₀H₂₈F₁₀), in a periodic cell of 13.16 by 13.16 Å at 120° (1.50 nm²) that is 22.5 Å high. The cell's sides and the held atoms' places were set beforehand, with our DFT code, another plane-wave PAW code.", "dft": "Plane-wave PAW DFT in VASP 6.6.1, with a cutoff of 500 eV, the Γ point alone, Gaussian smearing of 0.01 eV and a dipole correction. Each gas is one molecule in a box, at the same cutoff. The PAW datasets are VASP's F_GW_new, H_GW, N_GW_new and Si, whose projectors are applied in real space on slabs. Structures were converged on r²SCAN+rVV10's own forces, to 0.03 eV/Å unless a doubt says otherwise, by our optimiser, in which a learned potential only chooses the next point. Each energy is then a single point from a fresh start, with its total moment held at a whole number. Where a closed shell on a slab had orbitals that polarise easily, or a narrow gap, a start with opposed moments was tried too, and a triplet if that won, if the gap was narrow or, in r²SCAN+rVV10, if one atom had filled and empty levels close together. A molecule with a small gap was tried at other total moments. Other methods began from r²SCAN+rVV10's moments, and on a slab kept an open shell's total. The lowest state is given, and that search can miss a lower one. The values in HSE06-D3(BJ), rev-vdW-DF2 and RPBE are such single points on r²SCAN+rVV10's structures, and not those methods' own minima or saddles. RPBE has no dispersion term, so can put a state that dispersion binds, as it does a large adsorbed molecule, far too high. Short launches in RPBE start each run, seed its spins, and print the charges of r²SCAN+rVV10's orbitals, which they then hold still. Their energies and forces, of which VASP can warn, aren't used. HSE06's exact exchange is on VASP's coarser grid (PRECFOCK = Fast), which by an estimate puts about 1% of such cases off by 0.02 to 0.05 eV, or over 10% of a small value.", "search": "Paths were searched with the potential PET-MAD (PET-MAD-S 1.6, learned from r²SCAN without spin), with D3(BJ) added. From 2 choices of reacting atoms it relaxed 97 poses with the bonds half made, tried to climb from 6 of them to saddles, and drove the bonds from 26 other starts, and found 1 path. 3 of the lowest paths were then tried in DFT. The record gives one that runs downhill from the gas if there is one, and otherwise the lowest, preferring those without side reactions. Each saddle has a negative curvature in DFT, and was followed down on both sides. A lower path, or another reaction altogether, may exist. Any barrier between the gas and the path's start wasn't searched for in DFT. Beside those counts, a second search from 23 new starts, with another learned potential, offered DFT two further paths. The path that is given came from it. Paths that begin after some other reaction were refused. The lowest product was also sought by a second search, from new starts. Products with no other broken bond were also sought from every side of the bond. In a further try DFT led the etchant to the bond along 4 open lines, which PET-MAD had helped to choose. On a line, one of the etchant's atoms was held near points 0.2 Å apart while the rest relaxed roughly, and was then let go. Saddles were sought freely from the humps of any line that ended as asked. Of 4 starts, none gave the step's new bonds with no other change, and none took the etchant to another atom or bond.", "clusters": "A value “on a cluster” is the slab's in HSE06-D3(BJ), plus the named method's less HSE06-D3(BJ)'s on H13F2N4Si4, which is cut from each structure around the reacting atoms, with H on its 10 cut bonds. A gas is its own cluster. Those runs are PySCF's, all-electron and scalar-relativistic (X2C), with density fitting and no counterpoise correction. The functionals are in x2c-TZVPPall with added diffuse functions, and the VV10 and rVV10 terms are evaluated on densities that were converged without them. Whatever the cluster leaves out, such as most of a molecule's binding by dispersion, stays the hybrid's. As a test of the cut, the change from r²SCAN+rVV10 to HSE06-D3(BJ) in the barrier differs by 0.11 eV between cluster and slab, or 13% of that value. In six steps of deposition, ωB97M-V's values on a cluster lay a mean 0.07 eV (6%) from its values on the whole slab in our DFT code, mostly binding more, and 0.19 eV (25%) for one adsorption.", "zero_point_terms": "They are harmonic, from the vibrations of 11 atoms at and around the reacting bonds, with all the others held. DFT's are from central differences of 0.03 Å, which soften the turning of an X–H, so that a free H₂'s or HF's reads up to about 200i cm⁻¹. "}, "known_errors": ["For five abstractions of H from silanes and germane by H or Br atoms in the gas, whose measured activation energies are 0.03 to 0.22 eV, r²SCAN+rVV10 and HSE06-D3(BJ) gave no barrier, and CCSD(T) on r²SCAN+rVV10's paths was 67% too low, so all missed our mark. The highest step of one atom's removal didn't predict the measured activation energies of eight whole etches of Si and SiO₂, and missed our mark. Three of those, all by halogens or their atoms, had a stage for which no path to a stable product was found, and the other five were off by 0.8 eV on average (about 80%). These checks, and any counts of repeated searches, are from calculations in our DFT code, another code. The quickest 26 of 28 steps that were searched afresh in both codes had the same sort of outcome, though in one a search found only a part of the path. Their r²SCAN+rVV10 barriers and other energies differed by a mean 0.018 eV (under 2%), and by at most 0.05 eV but for two reaction energies (0.13 and 0.28 eV), whose searches probably found different products. The other 2 weren't compared.", "In a random 44 steps with a whole barrier, a harder search from another seed moved that by a mean 0.04 eV (3%), and lowered no highest saddle by over 0.05 eV, but in two it found only a barrier 0.3 or 0.5 eV (5 or 48%) higher. Of eight with a partial or stray path, it lowered one by 1.05 eV (75% of those barriers' mean). Of 11 with no barrier, it gave a saddle in one. ", "Energies are electronic ones, extrapolated to no smearing, with no zero-point, thermal or entropy terms and no spin–orbit coupling. They hold for this slab and coverage, and the slab's size wasn't varied for this case.", "A surface that earlier steps prepared may not be in its lowest form. ", "A radical's barrier depends on the side from which it comes, and even a harder search can miss the best side. "], "doubts": ["Semilocal DFT spreads an unpaired electron too widely, which usually lowers a radical's barriers, and can remove them.", "Some of these results are doubtful; see the notes after them."], "reacting_bonds": {"mechanism_searched": "The radical binds to the reacting Si atom, and the bond parts. An attack on the bond's other atom is another step.", "site_and_mechanism": "directly", "bonds_to_form": ["Si85–H144"], "bonds_to_break": ["Si85–N79"]}, "outcome": "One saddle was found on the path.", "values": [{"quantity": "barrier", "definition": "The energy of the saddle less that of intermediate 1.", "eV": {"r²SCAN+rVV10": 0.79, "HSE06-D3(BJ)": 1.19, "rev-vdW-DF2": 0.48, "RPBE": 0.64, "ωB97M-V on a cluster": 1.42}, "agreement": "The slab's 3 methods with dispersion span 0.71 eV, or 90% of r²SCAN+rVV10's value.", "zero_point_term_to_add_eV": {"r²SCAN+rVV10": 0.15}}, {"quantity": "saddle's energy from the gas", "definition": "The energy of the saddle less that of the reactants apart. It's negative where the saddle lies below the gas's level.", "eV": {"r²SCAN+rVV10": 0.73, "HSE06-D3(BJ)": 1.16, "rev-vdW-DF2": 0.42, "RPBE": 0.69, "ωB97M-V on a cluster": 1.42}, "agreement": "The slab's 3 methods with dispersion agree on the sign, and span 0.74 eV, or 101% of r²SCAN+rVV10's value. RPBE, without dispersion, has the same sign as r²SCAN+rVV10.", "zero_point_term_to_add_eV": {"r²SCAN+rVV10": 0.17}}, {"quantity": "reverse barrier", "definition": "The energy of the saddle less that of the path's end.", "eV": {"r²SCAN+rVV10": 0.84, "HSE06-D3(BJ)": 1.0, "rev-vdW-DF2": 0.66, "RPBE": 1.22, "ωB97M-V on a cluster": 1.24}, "agreement": "The slab's 3 methods with dispersion span 0.34 eV, or 40% of r²SCAN+rVV10's value.", "zero_point_term_to_add_eV": {"r²SCAN+rVV10": 0.02}}, {"quantity": "largest rise", "definition": "Each method's own largest rise from one state to a later one, between the reactants and the products, among the states that it calculated. In r²SCAN+rVV10 it's from intermediate 1 to the saddle.", "eV": {"r²SCAN+rVV10": 0.79, "HSE06-D3(BJ)": 1.19, "rev-vdW-DF2": 0.48, "RPBE": 0.69, "ωB97M-V on a cluster": 1.42}, "agreement": "The slab's 3 methods with dispersion span 0.71 eV, or 90% of r²SCAN+rVV10's value.", "zero_point_term_to_add_eV": {"r²SCAN+rVV10": 0.15}}, {"quantity": "adsorption energy", "definition": "The energy of intermediate 1 less that of the reactants apart. It's negative where the gas binds, before it reacts. Only places near the reacting sites were searched.", "eV": {"r²SCAN+rVV10": -0.06, "HSE06-D3(BJ)": -0.03, "rev-vdW-DF2": -0.06, "RPBE": 0.05, "ωB97M-V on a cluster": 0.01}, "agreement": "The slab's 3 methods with dispersion agree on the sign, and span 0.03 eV. RPBE, without dispersion, has the opposite sign to r²SCAN+rVV10.", "zero_point_term_to_add_eV": {"r²SCAN+rVV10": 0.02}}, {"quantity": "reaction energy", "definition": "The energy of the path's end less that of the reactants apart. It's negative where the step releases energy. The product is the minimum in which this path ends, and may not be the lowest.", "eV": {"r²SCAN+rVV10": -0.11, "HSE06-D3(BJ)": 0.16, "rev-vdW-DF2": -0.24, "RPBE": -0.53, "ωB97M-V on a cluster": 0.18}, "agreement": "The slab's 3 methods with dispersion disagree on the sign, and span 0.40 eV, or 364% of r²SCAN+rVV10's value. RPBE, without dispersion, has the same sign as r²SCAN+rVV10. ωB97M-V on a cluster has the opposite sign to r²SCAN+rVV10.", "zero_point_term_to_add_eV": {"r²SCAN+rVV10": 0.15}}], "rate_constants": {"about": "log₁₀ of rates in s⁻¹ over one saddle at one site, by harmonic transition-state theory. Each takes its method's energies, and r²SCAN+rVV10's quantum vibrations of the atoms that the zero-point terms cover, with those under 50 cm⁻¹ raised to that. The spread is that of the methods with dispersion. It isn't the whole error, since tunnelling, other paths, anharmonic motion and the other atoms' entropy are left out. None is given where a barrier is too low for the theory, or from a molecule that the method binds by under 3kT. They haven't been checked against measurements, and aren't rates of growth or etching.", "tables": [{"of": "From the gas over the saddle. It's for a free site and an ideal gas at 1 Torr, and holds while adsorbed molecules mostly desorb again. None is given where they would mostly fill the site.", "rates": [{"celsius": 25, "log10_per_second": {"r²SCAN+rVV10": -9.8, "HSE06-D3(BJ)": -17.2, "rev-vdW-DF2": -4.7, "RPBE": -9.3, "ωB97M-V on a cluster": -21.6}, "spread_in_decades": 16.9}, {"celsius": 250, "log10_per_second": {"r²SCAN+rVV10": -3.6, "HSE06-D3(BJ)": -7.8, "rev-vdW-DF2": -0.7, "RPBE": -3.3, "ωB97M-V on a cluster": -10.3}, "spread_in_decades": 9.6}, {"celsius": 600, "log10_per_second": {"r²SCAN+rVV10": -0.4, "HSE06-D3(BJ)": -2.9, "rev-vdW-DF2": 1.3, "RPBE": -0.2, "ωB97M-V on a cluster": -4.4}, "spread_in_decades": 5.7}]}, {"of": "Backwards from the path's end over the saddle.", "rates": [{"celsius": 25, "log10_per_second": {"r²SCAN+rVV10": -2.8, "HSE06-D3(BJ)": -5.6, "rev-vdW-DF2": 0.1, "RPBE": -9.3, "ωB97M-V on a cluster": -9.7}, "spread_in_decades": 9.8}, {"celsius": 250, "log10_per_second": {"r²SCAN+rVV10": 3.3, "HSE06-D3(BJ)": 1.7, "rev-vdW-DF2": 5.0, "RPBE": -0.4, "ωB97M-V on a cluster": -0.6}, "spread_in_decades": 5.6}, {"celsius": 600, "log10_per_second": {"r²SCAN+rVV10": 6.5, "HSE06-D3(BJ)": 5.6, "rev-vdW-DF2": 7.5, "RPBE": 4.3, "ωB97M-V on a cluster": 4.2}, "spread_in_decades": 3.3}]}]}, "notes": ["Where two minima follow each other on the path, the saddle between them wasn't located. They can differ in conformation or in bonding.", "HSE06-D3(BJ)'s values, and any that build on them, are less sure for the saddle, where r²SCAN+rVV10's gap is under 0.3 eV, since exact exchange on so few k-points can open a false gap."], "states": {"about": "All of these are r²SCAN+rVV10's, unless a key names another method. An atom's number is its place in the cell, and a bonded neighbour is any atom within about 1.3 times the sum of the covalent radii, which at a saddle can be a mere contact. Energies count from the surface before the step, with any arriving gas far away. An imaginary wavenumber is from DFT's curvature along a direction that the optimiser's model gave, so its size is roughly a lower limit. Stiff vibrations are the harmonic ones above 1300 cm⁻¹, of the atoms around the reacting bonds alone. An atom's moment is that within its Voronoi cell. A slab's gap and edges are those of the whole thin slab at its k-points, surface states and underside included, so they aren't the material's own. The dipole is the whole cell's, and is positive where its positive end is on top. Bader's charges are from VASP's smooth valence density, in basins that critic2 found, and in tests lay up to 0.23 e from those of our DFT code (about 6% of Si's, and 10% of H's). ", "in_order": [{"state": "the surface before the step", "is": "a minimum", "lengths_Å": {"Si85–N79": 1.82}, "stiff_vibrations_per_cm": [1582, 3389, 3413], "bonded_neighbours_Å": {"N79": "Si67 1.73, Si43 1.73, Si85 1.82", "Si85": "F133 1.65, F142 1.66, N94 1.74, N79 1.82, N99 1.96"}, "bader_charges_e": {"N79": -2.29, "Si85": 3.18}, "gap_eV": {"r²SCAN+rVV10": 4.61, "HSE06-D3(BJ)": 5.01}, "band_edges_from_the_vacuum_eV": {"r²SCAN+rVV10": {"highest_filled": -6.47, "lowest_empty": -1.85}, "HSE06-D3(BJ)": {"highest_filled": -7.13, "lowest_empty": -2.12}}, "dipole_e_Å": -1.12}, {"state": "the arriving gas", "is": "an atom of H", "bonded_neighbours_Å": {"H144": "none"}, "bader_charges_e": {"H144": 0.0}, "moments_muB": {"molecule": 1.0, "H144": 1.0}}, {"state": "the path's start", "is": "a minimum", "energy_eV": -0.06, "lengths_Å": {"Si85–H144": 3.95, "Si85–N79": 1.82}}, {"state": "intermediate 1", "is": "a minimum", "energy_eV": -0.06, "lengths_Å": {"Si85–H144": 3.47, "Si85–N79": 1.82}, "stiff_vibrations_per_cm": [1584, 3389, 3411], "bonded_neighbours_Å": {"N79": "Si67 1.72, Si43 1.73, Si85 1.82", "Si85": "F133 1.65, F142 1.66, N94 1.74, N79 1.82, N99 1.97", "H144": "none"}, "bader_charges_e": {"N79": -2.29, "Si85": 3.18, "H144": 0.01}, "moments_muB": {"cell": 1.0, "H144": 0.97}, "gap_eV": {"r²SCAN+rVV10": 3.97, "HSE06-D3(BJ)": 4.99}, "dipole_e_Å": -1.13}, {"state": "the saddle", "is": "a saddle", "energy_eV": 0.73, "lengths_Å": {"Si85–H144": 1.5, "Si85–N79": 2.17}, "angles_deg": {"N79–Si85–H144": 177}, "stiff_vibrations_per_cm": [1604, 2056, 3353, 3458], "bonded_neighbours_Å": {"N79": "Si43 1.74, Si67 1.75, Si85 2.17", "Si85": "H144 1.50, F133 1.66, F142 1.69, N94 1.87, N99 1.95, N79 2.17", "H144": "Si85 1.50"}, "bader_charges_e": {"N79": -1.92, "Si85": 3.1, "H144": -0.65}, "moments_muB": {"cell": 1.0, "N79": 0.46, "N94": 0.15}, "gap_eV": {"r²SCAN+rVV10": 0.26, "HSE06-D3(BJ)": 0.89}, "dipole_e_Å": -1.27}, {"state": "the path's end", "is": "a minimum", "energy_eV": -0.11, "lengths_Å": {"Si85–H144": 1.46, "Si85–N79": 3.74}, "stiff_vibrations_per_cm": [1536, 2358, 3344, 3555], "bonded_neighbours_Å": {"N79": "Si43 1.70, Si67 1.71", "Si85": "H144 1.46, F133 1.59, F142 1.60, N94 1.71", "H144": "Si85 1.46"}, "bader_charges_e": {"N79": -1.69, "Si85": 3.06, "H144": -0.62}, "moments_muB": {"cell": 1.0, "N79": 0.73}, "gap_eV": {"r²SCAN+rVV10": 0.91, "HSE06-D3(BJ)": 1.87}, "dipole_e_Å": -1.03, "other_bonds_since_the_reactants": "Si85–N99 parted"}]}, "structures": {"about": "Positions in Å of the reacting groups and the atoms that hold them, with the vacuum along +z. The minima and saddles are r²SCAN+rVV10's. The slab is periodic in its plane, so two bonded atoms may be printed a cell apart.", "the path's start": "Si43 1.51 2.19 10.14; Si67 2.66 -0.18 11.60; N79 1.91 1.38 11.62; Si85 1.71 2.10 13.27; N94 2.24 3.75 13.17; N99 -0.21 2.36 12.94; F133 2.98 1.22 13.87; F142 1.06 1.88 14.78; H144 2.21 4.76 16.15", "the saddle": "Si43 1.51 2.19 10.15; Si67 2.69 -0.18 11.60; N79 1.90 1.37 11.63; Si85 1.44 2.03 13.65; N94 2.17 3.67 13.11; N99 -0.35 2.57 13.06; F133 2.86 1.30 14.11; F142 0.62 0.57 13.86; H144 1.09 2.56 15.01", "the path's end": "Si43 1.51 2.21 10.10; Si67 2.70 -0.21 11.56; N79 2.02 1.35 11.47; Si85 1.96 2.95 14.86; N94 2.27 3.95 13.51; N99 -0.16 2.38 12.95; F133 3.20 3.09 15.84; F142 2.02 1.38 14.53; H144 0.74 3.21 15.60"}, "notes_on_the_results": {"doubts": ["The crystal's own narrow channels run straight through the slab, to its held back. Its lowest empty level lies at its back.", "By the path's end, Si85–N99 parted too. The equation doesn't show that, and the energies include it."]}, "run_times": ["search for the lowest product with the learned potential PET-MAD and D3(BJ), 4 runs (143 to 144 atoms): 277 to 705 s each on 16 vCPUs (AMD EPYC).", "relaxations with the learned potential PET-MAD and D3(BJ) (143 atoms): 330 s on 8 vCPUs (Intel Xeon).", "search for the step's paths with the learned potential PET-MAD and D3(BJ) (144 atoms): 8,602 s on 16 vCPUs (AMD EPYC).", "starts for a second search with the learned potential PET-MAD and D3(BJ) (144 atoms): 659 s on 8 vCPUs (AMD EPYC).", "searches for saddles and their ends with a learned potential, and not DFT (144 atoms): 212 s on one shared H100.", "single points on a second search's paths with the learned potential PET-MAD and D3(BJ) (144 atoms): 100 s on 4 vCPUs (Intel Xeon).", "first guesses at the step's saddles with the learned potential PET-MAD and D3(BJ) (144 atoms): 483 s on 16 vCPUs (AMD EPYC).", "relaxations with a learned potential, and not DFT (144 atoms): 24 s on one shared H100.", "checks of the proposed structures with the learned potential PET-MAD and D3(BJ) (144 atoms): 41 s on 8 vCPUs (AMD EPYC).", "search for open lines to the bond with the learned potential PET-MAD and D3(BJ) (144 atoms): 357 s on 16 vCPUs (Intel Xeon).", "search for an intact product with the learned potential PET-MAD and D3(BJ) (144 atoms): 653 s on 16 vCPUs (Intel Xeon).", "single points of a molecule or a capped cluster in HSE06-D3(BJ), ωB97M-V, r²SCAN+rVV10, in a triple-zeta basis, in PySCF, 5 runs (1 to 23 atoms): 7 to 662 s each on 8 vCPUs (AMD EPYC, Intel Xeon)."]}